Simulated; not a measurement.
{"formula": "Ag2ZnSiO4", "space_group": "Pc", "property": "core-level shift in X-ray photoemission", "of": {"line": "Ag 3d", "reference": "silver, in space group 225"}, "method": {"name": "r²SCAN without spin–orbit coupling, with a core electron taken out of one atom in a supercell of 64 atoms, and the valence electrons relaxed (ΔSCF). Our own script subtracts the reference crystal's result", "program": "VASP 6.6.1, with our DFT code and pydefect 0.10.1 for a charged supercell's images", "known_error": "In our tests on 16 lines of oxides with a gap, 11 shifts were 0.4 to 1.5 eV above the measured ones, by 1.1 on average, and the others, which were Ti's and those of the narrow-gap Bi₂O₂Se, were up to 0.8 below them."}, "notes": ["The hole leaves the supercell charged. The screening part includes a correction of +0.55 eV for its periodic images, with the electrons' permittivity of 4.0 to 4.1 that our DFT code gives in r²SCAN.", "Counted from the valence band's top, as the known error's measurements of such crystals are too, a shift tells as much of that top as of the atom's charge. Counted from the Fermi level, as most spectra are, the line would lie higher by up to that top's real distance from the conduction band. The top is r²SCAN's, whose error differs between kinds of state, so a small shift between two crystals with unlike tops may be the functional's.", "The sites of Ag are numbered as the structure lists them, and a value without a site is the mean over its atoms.", "A positive shift is a higher binding energy than the reference's. The initial-state part is from the level's depth in the ground state, and the screening part is positive where the hole is screened less well than in the reference. Satellites, vibrations and surfaces are left out.", "The level's depth is from the crystal's own cell, and the screening part from two runs of the supercell with the same settings, with the hole and without. There the hole's atom is a species of its own, and the others may have softer PAW files.", "The reference was calculated at its measured structure.", "The remaining notes are on the crystal's structure and ground state.", "r²SCAN puts Cu's and Ag's filled d levels too high, so such a compound's gap is typically 0.8 to 1.5 eV too narrow, and can close."], "structure": {"cell": {"a": 5.468, "b": 5.454, "c": 8.779, "beta": 127.53}, "sites": [["Ag", "2a", 0, 0.1992, 0], ["Ag", "2a", 0.2194, 0.2986, 0.7348], ["Zn", "2a", 0.4805, 0.1912, 0.4919], ["Si", "2a", 0.7337, 0.3117, 0.2436], ["O", "2a", 0.0643, 0.2892, 0.2812], ["O", "2a", 0.4735, 0.154, 0.0509], ["O", "2a", 0.6248, 0.4012, 0.7109], ["O", "2a", 0.7683, 0.2069, 0.4305]], "relaxed_in": "r²SCAN", "starting_structure": "a measured one from the Crystallography Open Database"}, "values": {"binding_energy_from_the_valence_band_top_eV": 366.74, "binding_energy_shift_eV": -1.56, "initial_state_part_eV": -3.23, "screening_part_eV": 1.67, "binding_energy_from_the_valence_band_top_by_site_eV": {"Ag1": 366.64, "Ag2": 366.84}, "binding_energy_shift_by_site_eV": {"Ag1": -1.66, "Ag2": -1.46}, "initial_state_part_by_site_eV": {"Ag1": -3.32, "Ag2": -3.13}, "screening_part_by_site_eV": {"Ag1": 1.67, "Ag2": 1.67}, "counted_from": "the valence band's top", "reference_counted_from": "the Fermi level"}, "ground_state": {"method": "r²SCAN", "program": "our DFT code", "energy_above_hull_meV_per_atom": 15, "magnetic_order": "none"}, "run_times": {"this_property": ["Our DFT code, r²SCAN DFPT permittivity and Born charges with their ground state (16 atoms, 150 k-points, 600-point k-mesh for the field's response in a reduced basis): 9.2 min on 16 vCPUs (Intel Xeon).", "pydefect, image-charge correction: 1 s on 4 vCPUs (Intel Xeon).", "Its runs, timed or not, include those on its reference."]}}